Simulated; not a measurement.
{"series": "Permittivity and gap: a (hkl) superlattice of anatase TiO₂ and GeO₂, with 2 and 1 planes of cations in turn, stress-free", "what_changes": "the layers' plane", "about": "These values are gathered from the members' own records, and the series may have further members that aren't given here. A pair of members is compared in the methods that have both. The methods disagree on it if two put it in opposite orders, each by more than any stated margin, and it's otherwise too close to tell if one is within that margin. Signs are counted likewise. A percentage is null where the mean size is within the margin. Agreement between methods doesn't show that they're right.", "quantities": [{"quantity": "1000 over the static permittivity normal to the layers", "methods_and_checks": ["DFT in VASP at 0 K, in small ordered cells, from structures that the learned potential PET-MAD proposed. Each functional has its own relaxations. A ferroelectric cell's permittivity is that of one frozen domain. So a dopant or strain that makes it more polar can lower it here, and yet raise it at room temperature, by bringing the Curie point nearer. No such permittivity has a check against measurements. Of the checks against measurements that bear on such cells, r²SCAN+rVV10 passed 1 and missed 2, as the members' records say. None was of a superlattice."], "members": [{"member": "(001)", "r²SCAN+rVV10": 63.6, "PBEsol": 62.9, "LDA": 66.5}, {"member": "(100)", "r²SCAN+rVV10": 33.3, "PBEsol": 30.7, "LDA": 34.0}], "agreement": {"margin": 0.6, "all methods": {"on_each_member's_sign": {"agree": 2, "disagree": 0}, "on_each_pair's_order": {"agree": 1, "disagree": 0}}, "PBEsol against r²SCAN+rVV10": {"on_each_member's_sign": {"agree": 2, "disagree": 0}, "on_each_pair's_order": {"agree": 1, "disagree": 0}, "mean_difference": -1.65, "mean_absolute_difference_as_percent_of_the_mean_size": 3.4, "mean_absolute_difference_in_changes_between_members_as_percent_of_their_mean_size": 6.3}, "LDA against r²SCAN+rVV10": {"on_each_member's_sign": {"agree": 2, "disagree": 0}, "on_each_pair's_order": {"agree": 1, "disagree": 0}, "mean_difference": 1.8, "mean_absolute_difference_as_percent_of_the_mean_size": 3.7, "mean_absolute_difference_in_changes_between_members_as_percent_of_their_mean_size": 7.3}}}, {"quantity": "1000 over the mean static permittivity", "methods_and_checks": ["DFT in VASP at 0 K, in small ordered cells, from structures that the learned potential PET-MAD proposed. Each functional has its own relaxations. A ferroelectric cell's permittivity is that of one frozen domain. So a dopant or strain that makes it more polar can lower it here, and yet raise it at room temperature, by bringing the Curie point nearer. No such permittivity has a check against measurements. Of the checks against measurements that bear on such cells, r²SCAN+rVV10 passed 1 and missed 2, as the members' records say. None was of a superlattice."], "members": [{"member": "(001)", "r²SCAN+rVV10": 43.0, "PBEsol": 43.3, "LDA": 49.0}, {"member": "(100)", "r²SCAN+rVV10": 36.1, "PBEsol": 33.8, "LDA": 37.5}], "agreement": {"margin": 0.5, "all methods": {"on_each_member's_sign": {"agree": 2, "disagree": 0}, "on_each_pair's_order": {"agree": 1, "disagree": 0}}, "PBEsol against r²SCAN+rVV10": {"on_each_member's_sign": {"agree": 2, "disagree": 0}, "on_each_pair's_order": {"agree": 1, "disagree": 0}, "mean_difference": -1.0, "mean_absolute_difference_as_percent_of_the_mean_size": 3.3, "mean_absolute_difference_in_changes_between_members_as_percent_of_their_mean_size": 37.7}, "LDA against r²SCAN+rVV10": {"on_each_member's_sign": {"agree": 2, "disagree": 0}, "on_each_pair's_order": {"agree": 1, "disagree": 0}, "mean_difference": 3.7, "mean_absolute_difference_as_percent_of_the_mean_size": 9.4, "mean_absolute_difference_in_changes_between_members_as_percent_of_their_mean_size": 66.7}}}, {"quantity": "the permittivity between fields of ±1 MV/cm normal to the layers", "methods_and_checks": ["DFT in VASP at 0 K, in small ordered cells, from structures that the learned potential PET-MAD proposed. Each functional has its own relaxations. Of the checks against measurements that bear on such cells, r²SCAN+rVV10 passed none and missed 1, as the members' records say. None was of a superlattice."], "members": [{"member": "(001)", "r²SCAN+rVV10": 15.7, "PBEsol": 15.9, "LDA": 15.1}, {"member": "(100)", "r²SCAN+rVV10": 30.0, "PBEsol": 32.5, "LDA": 29.2}], "agreement": {"margin": 0.9, "all methods": {"on_each_member's_sign": {"agree": 2, "disagree": 0}, "on_each_pair's_order": {"agree": 1, "disagree": 0}}, "PBEsol against r²SCAN+rVV10": {"on_each_member's_sign": {"agree": 2, "disagree": 0}, "on_each_pair's_order": {"agree": 1, "disagree": 0}, "mean_difference": 1.35, "mean_absolute_difference_as_percent_of_the_mean_size": 5.9, "mean_absolute_difference_in_changes_between_members_as_percent_of_their_mean_size": 16.1}, "LDA against r²SCAN+rVV10": {"on_each_member's_sign": {"agree": 2, "disagree": 0}, "on_each_pair's_order": {"agree": 1, "disagree": 0}, "mean_difference": -0.7, "mean_absolute_difference_as_percent_of_the_mean_size": 3.1, "mean_absolute_difference_in_changes_between_members_as_percent_of_their_mean_size": 1.4}}}, {"quantity": "the gap, in eV", "methods_and_checks": ["DFT in VASP at 0 K, in small ordered cells, from structures that the learned potential PET-MAD proposed. Each functional has its own relaxations, but for the hybrids and any G₀W₀, which are on the r²SCAN+rVV10 structures. Of the checks against measurements that bear on such cells, HSE06 passed 1 and missed none, as the members' records say. None was of a superlattice."], "members": [{"member": "(001)", "r²SCAN+rVV10": 2.59, "PBEsol": 2.36, "LDA": 2.46, "HSE06": 3.82, "dielectric-dependent hybrid": 3.83}, {"member": "(100)", "r²SCAN+rVV10": 2.86, "PBEsol": 2.45, "LDA": 2.43, "HSE06": 4.07, "dielectric-dependent hybrid": 4.09}], "agreement": {"margin": 0.02, "all methods": {"on_each_member's_sign": {"agree": 2, "disagree": 0}, "on_each_pair's_order": {"agree": 0, "disagree": 1}}, "PBEsol against r²SCAN+rVV10": {"on_each_member's_sign": {"agree": 2, "disagree": 0}, "on_each_pair's_order": {"agree": 1, "disagree": 0}, "mean_difference": -0.32, "mean_absolute_difference_as_percent_of_the_mean_size": 11.7, "mean_absolute_difference_in_changes_between_members_as_percent_of_their_mean_size": 66.7}, "LDA against r²SCAN+rVV10": {"on_each_member's_sign": {"agree": 2, "disagree": 0}, "on_each_pair's_order": {"agree": 0, "disagree": 1}, "mean_difference": -0.28, "mean_absolute_difference_as_percent_of_the_mean_size": 10.3, "mean_absolute_difference_in_changes_between_members_as_percent_of_their_mean_size": 111.1}, "HSE06 against r²SCAN+rVV10": {"on_each_member's_sign": {"agree": 2, "disagree": 0}, "on_each_pair's_order": {"agree": 1, "disagree": 0}, "mean_difference": 1.22, "mean_absolute_difference_as_percent_of_the_mean_size": 44.8, "mean_absolute_difference_in_changes_between_members_as_percent_of_their_mean_size": 7.4}, "dielectric-dependent hybrid against r²SCAN+rVV10": {"on_each_member's_sign": {"agree": 2, "disagree": 0}, "on_each_pair's_order": {"agree": 1, "disagree": 0}, "mean_difference": 1.24, "mean_absolute_difference_as_percent_of_the_mean_size": 45.3, "mean_absolute_difference_in_changes_between_members_as_percent_of_their_mean_size": 3.7}}}]}